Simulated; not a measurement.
{"formula": "Ba4Sb2SiSe11", "space_group": "Cmc2_1", "property": "surface energy and band edges", "of": {"face": "(0 1 0)", "terminations": ["Se, with Se at 1.60 Å beneath it as cut", "Si, with 2 Se at 0.52 Å and Se at 1.16 Å beneath it as cut"]}, "method": {"name": "r²SCAN+rVV10 on a slab, with HSE06 for the band edges that are marked so", "program": "dft", "known_error": "In our tests on ten faces, ionisation energies were on average 0.4 eV off in HSE06 and 0.8 in r²SCAN, and up to 1.1 and 1.7 too low (MgO), and seven faces' affinities 0.3 and 0.4 eV off on average, and up to 0.9 and 1.2; the surface energy is untested."}, "notes": ["The cut isn't flat, but goes round some atoms.", "The cut breaks 9.7 Ba–Se (3.40 to 3.59 Å), 1.2 Sb–Se (3.08 Å) and 1.2 Si–Se (2.27 Å) bonds per nm², for the two new faces together.", "The slab's two sides differ, so its energy and stress are their means, and any pair of numbers is in the order of the terminations.", "The slab is bare and stoichiometric. A learned potential (PET-OMat) chose its cut and starting positions, from which r²SCAN+rVV10 relaxed it, with its middle held. A reconstruction may have been missed.", "The values leave out spin–orbit coupling.", "The remaining notes are on the crystal's structure and ground state.", "The gap in r²SCAN+rVV10 is typically 20 to 30% too narrow, by our tests."], "values": {"mean_surface_energy_J_per_m2": 0.49, "ionisation_energy_eV": [4.92, 5.27], "electron_affinity_eV": [3.7, 4.05], "ionisation_energy_hse06_eV": [5.2, 5.55], "electron_affinity_hse06_eV": [3.48, 3.83], "mean_tensile_surface_stress_averaged_over_directions_N_per_m": 0.5, "outer_atoms_move_out_from_slab_middle_A": [{"Se": -0.18}, {"Si": -0.52}]}, "structure": {"cell": {"a": 9.426, "b": 25.614, "c": 8.781}, "sites": [["Ba", "8b", 0.2456, 0.0384, 0], ["Ba", "8b", 0.247, 0.2904, 0.2633], ["Sb", "4a", 0, 0.1489, 0.3315], ["Sb", "4a", 0, 0.3551, 0.8311], ["Si", "4a", 0, 0.4206, 0.1725], ["Se", "4a", 0, 0.0299, 0.2838], ["Se", "4a", 0, 0.0538, 0.6553], ["Se", "4a", 0, 0.1162, 0.8557], ["Se", "4a", 0, 0.2335, 0.4911], ["Se", "4a", 0, 0.268, 0.9726], ["Se", "4a", 0, 0.3753, 0.3922], ["Se", "4a", 0, 0.4941, 0.7445], ["Se", "8b", 0.191, 0.4003, 0.0245], ["Se", "8b", 0.2179, 0.164, 0.1578]], "relaxed_in": "r²SCAN+rVV10", "starting_structure": "a calculated one from the Materials Project", "slab": {"atoms": 72, "thickness_A": 25.6, "surface_cell": {"a": 8.78, "b": 9.43, "gamma": 90.0}}}, "ground_state": {"method": "r²SCAN+rVV10", "program": "dft", "energy_above_hull_meV_per_atom": 0, "magnetic_order": "none"}, "run_times": {"this_property": ["The learned potential PET-OMat, first guess at the structure, which DFT may not use (36 atoms): 10 s on 4 vCPUs (AMD EPYC).", "The learned potential PET-OMat, screening and relaxations of candidate slabs, 4 runs: from 1.7 min (at most 128 atoms, 1 face) to 11 min (at most 128 atoms, 13 faces) on 16 vCPUs, summing to 21 min.", "r²SCAN+rVV10 single point, 15 runs: from 17 s (36 atoms, 4 k-points, cell with vacuum) to 9.7 min (108 atoms, 20 k-points, cell with vacuum) on 16 vCPUs (AMD EPYC), summing to 28 min.", "r²SCAN+rVV10 relaxation in a fixed cell, 6 runs (4 k-points, cell with vacuum): from 41 s (36 atoms, 7 steps) to 4.2 min (108 atoms, 9 steps) on 16 vCPUs, summing to 14 min.", "r²SCAN+rVV10 single point with band energies, 5 runs: from 19 s (36 atoms, 15 k-points, bands at 1 k-point) to 8.3 min (108 atoms, 6 k-points, bands at 14 k-points, cell with vacuum) on 16 vCPUs (AMD EPYC), summing to 19 min.", "HSE06 single point with band energies (36 atoms, 9 k-points, bands at 4 k-points): 4.0 min on 32 vCPUs (Intel Xeon).", "HSE06 single point (36 atoms, 4 k-points, cell with vacuum): 2.0 min on 16 vCPUs (AMD EPYC).", "Together these used 25 vCPU-hours.", "These runs were for 4 cuts of its faces together."]}}